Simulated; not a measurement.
{"material": "amorphous Ge₄₄Sb₁₉Se₃₇", "nominal_atomic_percent": {"Ge": 44.0, "Sb": 19.0, "Se": 37.0}, "how_its_cells_were_made": "A learned potential (a NEP) cooled 6 melts of about 100 atoms (starting temperature 1200 K) at 0.7 K/ps, under 0.3 GPa, and another, PET-MAD, annealed them. VASP, in r²SCAN+rVV10 without spin, then relaxed each glass's atoms and volume at 0 K. The melts were cooled under a load, which was chosen to bring six trial glasses near their measured densities. So fast a quench leaves more disorder than a real glass has, and the composition may really crystallise or unmix.", "cell": "Number 5 of 6. One cell's values scatter about the glass's.", "atoms_in_the_cell": {"Ge": 43, "Sb": 18, "Se": 36}, "structure": {"method": "A learned potential's quench, last relaxed in r²SCAN+rVV10 by our DFT code.", "cubic_cell_side_angstrom": 13.891, "positions_angstrom": {"Ge": [[1.03, 0.06, 9.18], [12.74, 0.64, 2.52], [7.52, 0.42, 5.5], [11.21, 1.17, 10.22], [5.42, 0.83, 6.64], [8.42, 11.13, 0.74], [13.04, 12.59, 13.1], [0.37, 8.76, 7.62], [1.72, 3.42, 4.27], [6.38, 9.86, 1.25], [3.41, 13.69, 5.74], [3.95, 3.17, 1.43], [9.85, 5.39, 9.72], [10.56, 9.23, 9.6], [0.11, 9.04, 1.12], [1.24, 1.47, 2.84], [6.42, 6.03, 9.53], [12.69, 10.32, 8.66], [3.5, 8.38, 10.39], [2.72, 5.88, 8.08], [7.13, 6.97, 11.75], [9.41, 11.36, 6.97], [5.82, 8.13, 3.0], [11.82, 11.66, 6.74], [13.0, 7.27, 2.6], [13.87, 11.92, 10.09], [10.33, 5.0, 13.54], [5.73, 11.86, 12.03], [13.61, 4.24, 9.49], [3.4, 4.9, 3.16], [9.11, 5.39, 3.52], [5.4, 4.13, 4.48], [12.25, 10.71, 0.59], [10.47, 7.31, 2.74], [5.29, 3.67, 9.6], [9.27, 12.35, 2.76], [10.15, 9.73, 13.54], [3.25, 0.63, 10.17], [5.29, 0.07, 8.95], [8.07, 11.97, 4.94], [13.83, 6.43, 4.88], [2.53, 9.21, 6.25], [5.96, 1.38, 12.75]], "Sb": [[6.9, 6.3, 4.73], [2.36, 10.22, 2.09], [0.89, 0.39, 6.54], [5.69, 3.96, 13.52], [0.9, 5.63, 13.22], [1.86, 3.07, 6.88], [12.19, 9.85, 4.71], [6.1, 10.14, 4.93], [7.07, 2.2, 3.55], [11.76, 0.4, 6.27], [4.75, 3.31, 6.96], [10.85, 2.56, 2.57], [5.76, 11.37, 9.35], [11.89, 12.01, 2.86], [12.85, 1.31, 13.7], [9.19, 7.38, 0.41], [5.23, 0.88, 1.82], [9.17, 1.18, 7.44]], "Se": [[11.76, 12.64, 11.02], [8.53, 4.33, 1.43], [9.3, 10.25, 11.35], [9.92, 3.51, 4.86], [13.72, 1.76, 10.37], [8.71, 12.84, 8.72], [12.87, 4.6, 11.84], [10.53, 1.56, 12.62], [3.04, 13.72, 3.28], [11.27, 3.8, 8.71], [4.85, 7.42, 8.24], [1.26, 7.42, 9.48], [3.98, 13.75, 12.41], [1.16, 11.67, 12.14], [3.12, 3.02, 10.47], [11.33, 7.13, 10.41], [9.65, 9.17, 3.99], [9.13, 0.69, 1.83], [13.33, 5.18, 1.44], [5.31, 11.45, 2.79], [6.7, 1.69, 10.18], [12.54, 7.29, 6.7], [8.94, 9.16, 7.82], [8.25, 5.67, 7.97], [3.22, 10.73, 9.68], [1.88, 2.17, 0.62], [3.44, 7.81, 2.47], [8.49, 4.72, 11.66], [4.98, 9.91, 13.16], [0.39, 8.15, 12.82], [13.31, 4.1, 4.74], [4.18, 11.56, 6.42], [4.88, 6.2, 12.5], [7.68, 12.83, 13.04], [2.25, 6.68, 5.68], [1.27, 10.47, 4.5]]}}, "density": {"method": "The volume that VASP's r²SCAN+rVV10 gave after the learned potential's quench.", "known_error": "It was about 4% under the measured density in 32 chalcogenide glasses and films.", "g_per_cm3": 5.05}, "thermal_conductivity": {"method": "Calculated by the harmonic theory of Allen and Feldman, in r²SCAN+rVV10 without spin, by our plane-wave PAW DFT code. That relaxed the cell's atoms again at its volume, to 0.003 eV/Å, and found its force constants by perturbation theory, at 300 eV and Γ. They were interpolated to 4×4×4 wavevectors. The long-ranged forces of the Born charges are left out in this cell, and the levels there are smeared by 0.05 eV. A mode's diffusivity sums its couplings to the others by the heat flux, and we gave that sum's delta function a Gaussian's standard deviation of 0.43 meV, which is four spacings of the lower half of the modes. The modes have Bose–Einstein statistics, and the structure is frozen at every temperature. Anharmonicity, the long free paths of sound waves, any electrons' heat and a film's interfaces are left out.", "known_error": "It usually reads low, and it failed its check on changes. For about 35 chalcogenide glasses and films at room temperature, it gave a median of about 0.75 of the measured value, and 0.6 to 1.15 for eight in ten. Most bulk selenides read about 0.7, as did Ge₂Sb₂Te₅, the best-measured film, while one laboratory's films and two Te-rich glasses mostly read high. It followed the changes among bulk Ge–Ga–Se glasses, but among like tellurides it did worse than assuming none. Other temperatures are unchecked, and many such glasses soften or crystallise below 600 K.", "at_300_k_w_per_m_k": 0.183, "along_x_y_and_z_at_300_k_w_per_m_k": [0.18, 0.185, 0.185], "by_temperature_w_per_m_k": {"100 K": 0.164, "150 K": 0.175, "200 K": 0.179, "250 K": 0.182, "300 K": 0.183, "400 K": 0.184, "500 K": 0.185, "600 K": 0.185}, "notes_on_the_results": {"cautions": ["Its response to a field was very uneven, or off by over 10% by the program's estimate, so it was run again without the field."]}}, "run_times": ["r²SCAN+rVV10 relaxation, perturbation theory with a field and Allen–Feldman sums in our DFT code (97 atoms): 966 s on 16 vCPUs (AMD EPYC).", "r²SCAN+rVV10 relaxation, perturbation theory and Allen–Feldman sums in our DFT code (97 atoms): 818 s on 16 vCPUs (AMD EPYC)."]}